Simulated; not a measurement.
{"what": "Modifying a surface, as before an etch: added H, on bare Cu(100)", "coverage": "4 H atoms in the cell, which is 3.9 per nm², or 1/4 for each (1×1) cell of the unreconstructed face", "series": "The coverage changes, through 1, 4, 8, 12, 16 and 24 in the cell.", "method": "Plane-wave PAW DFT in our DFT code, with a smooth cutoff centred on 570 eV, a Γ-centred 3×3 mesh, a dipole correction, and Gaussian smearing of 0.2 eV, extrapolated to zero. Slabs and gases were relaxed in r²SCAN+rVV10. RPBE and rev-vdW-DF2 are single points on the r²SCAN+rVV10 structures and lattice, and of those only rev-vdW-DF2 has dispersion. The cell keeps the untreated lattice, so a modified layer can be strained. Energies have no zero-point, thermal or spin–orbit terms, and none is a barrier. Each slab's energy had a search for lower electronic states, spin-polarised ones included. Each gas is the lowest of a few shapes, in each functional's own lowest spin, which needn't be the measured ground state.", "starting_surface": "Cu₈₀, over 101.4 Å². The slab was cut from the bulk crystal, with 5 atomic layers. The lowest 2 are held at the bulk's places.", "search": "Basin hopping with short anneals, on the learned potentials PET-MAD-XS and PET-MAD-S (1.6), which have no spin, tried 8,693 structures, with the added atoms on the surface, in its bonds and beneath it. The lowest structures with other added elements were also tried here, first on a learned potential. The surface's own atoms could move, but none was added or lost. A structure didn't count if a molecule had come off (but for a hydride that hydrogen bonds hold), if two like added atoms had bonded, if one lay among the held atoms, or if it stood over 6 Å above the starting top. DFT calculated 17 of them and relaxed 7, with PET-MAD-S choosing the optimiser's steps. DFT ranked them without spin, apart from the few that had a search for lower states. The lowest in this cell needn't be the real surface's form, nor one that it can reach.", "known_errors": "This kind's check against measurements passed for structures, and missed for energies and levels. In r²SCAN+rVV10, 25 bond lengths of adatoms on metals, Si and Ge were off by a mean 1.3% (0.03 Å), and the commonest site was right in all 30 layers, though for I on Ni(100) the lowest structure was a rebuilt one, and not the measured overlayer. It overbound H, O, Cl and I on metals by a mean 12% of the bond to the free atom (0.41 eV in 14 cases, against a mark of 8%), and by 28% in the four with a halogen. On those 14, rev-vdW-DF2 erred by 12% and RPBE by 5%. They take the lowest calculated coverage, which can be below the measured one. In r²SCAN+rVV10, eight changes of a work function, ionisation energy or electron affinity were off by a mean 38% (0.51 eV, against a mark of 25%), and 11 of 12 measured signs were right. The largest error was 87% (2.6 eV), for O on diamond, where the search found a rebuilt layer that the real surface needn't have. Against nine measured enthalpies of reactions among main-group gases, the bare electronic energies were off by a mean 2% (0.16 eV) in r²SCAN+rVV10, 8% in RPBE, 5% in rev-vdW-DF2 and 2% in HSE06. Against four of tungsten's fluorides, which also lack spin–orbit coupling, r²SCAN+rVV10 overbound by a mean 7% (0.9 eV). Removal energies haven't been checked against measurements, and aren't etch rates. They can jump by several eV between coverages, with how well the hole heals. Of about 1,600 whose remaining atoms another calculation also reached, a fifth were over 10% lower with the rest in its lowest known form. RPBE's removal energies can be far below the others'. In one test each on Si, TiN and HfO₂, relaxing the slabs in RPBE at its own volume raised them by 1, 5 and 19% (up to 0.65 eV), which closed under a fifth of that difference. A second search, twice as hard and from another seed, ended over 0.05 eV a cell above or below the first in 3 of 78 plain overlayers, and in 33 of 76 rebuilt layers. Those 33 differed by a median 3% of the mean reaction energy (0.04 eV), and four by over 10%. On the same structures and one k-point, VASP differed from our DFT code by a mean 0.7% in both 173 reaction energies (0.01 eV) and 100 removal energies (0.03 eV).", "lowest_structure_in_r²SCAN+rVV10": "The added atoms lie on the surface, and break none of its back bonds.", "reaction_energies_eV (negative is downhill)": [{"reaction": "1/2 H₂(g) → H(surface)", "mean_from_the_starting_surface": {"r²SCAN+rVV10": -0.26, "RPBE": 0.02, "rev-vdW-DF2": -0.1}, "methods_on_its_sign": "too near zero to tell", "mean_from_1_to_4_in_the_cell": {"r²SCAN+rVV10": -0.25, "RPBE": 0.01, "rev-vdW-DF2": -0.11}}, {"reaction": "H(g) → H(surface)", "mean_from_the_starting_surface": {"r²SCAN+rVV10": -2.6, "RPBE": -2.27, "rev-vdW-DF2": -2.53}, "methods_on_its_sign": "they agree"}], "taking_off_an_atom": {"about": "The energy to take one atom of the surface into the gas, alone or with ligands from within 5 Å. PET-MAD-S ranked up to 12 unlike atoms that have enough within that reach, mostly with only their own and the nearest others, and DFT relaxed what the easiest of those left behind. That had no further search, so each value is an upper bound on its reaction's energy in this cell. A lone atom was taken from a modified site. Bonds and moves are net changes, since a like atom can drop into the hole. Only these products were tried.", "from_this_surface": [{"leaves_as": "Cu(g)", "its_unpaired_electrons_in_r²SCAN+rVV10": 1, "energy_eV": {"r²SCAN+rVV10": 4.41, "RPBE": 3.13, "rev-vdW-DF2": 3.79}, "methods_on_the_sign": "they agree", "bonds_cut": {"Cu–Cu": 8, "Cu–H": 3}, "atoms_tried": 5, "largest_move_of_the_rest_Å": 0.19}, {"leaves_as": "CuH(g)", "its_unpaired_electrons_in_r²SCAN+rVV10": 0, "energy_eV": {"r²SCAN+rVV10": 4.13, "RPBE": 2.71, "rev-vdW-DF2": 3.39}, "methods_on_the_sign": "they agree", "bonds_cut": {"Cu–Cu": 8, "Cu–H": 5}, "its_ligands": "It had 1 of its 1 ligand already.", "atoms_tried": 8, "largest_move_of_the_rest_Å": 0.19}], "from_the_starting_surface": [{"leaves_as": "Cu(g)", "its_unpaired_electrons_in_r²SCAN+rVV10": 1, "energy_eV": {"r²SCAN+rVV10": 4.73, "RPBE": 3.5, "rev-vdW-DF2": 4.13}, "methods_on_the_sign": "they agree", "bonds_cut": {"Cu–Cu": 8}, "atoms_tried": 1, "largest_move_of_the_rest_Å": 0.03}]}, "the_modified_layer": {"about": "All in r²SCAN+rVV10, as means over each group. For the surface's own atoms, two numbers are the values before and after the modification. Bonds are judged by distance. A back bond joins two of the starting surface's atoms, other than H and terminal groups, and counts as broken once it's 25% longer or another atom has gone into it. ICOHP (more negative for a stronger covalent bond, and not a bond energy) and the bond order ICOBI come from our DFT code's own, still provisional projection, and compare only between bonds of the same elements. Bader's charges are left out where their basins are in doubt. Löwdin's depend on the projection, and show only trends.", "added_atoms": [{"atoms": "4 H, bonded to 4 Cu", "height_over_those_Å": 0.59, "Bader_charge_e": -0.3, "Löwdin_charge_e": -0.4, "H–Cu": {"length_Å": 1.862, "range_Å": [1.77, 1.94], "ICOHP_eV": -0.97, "ICOBI": 0.12}}], "lowest_and_highest_added_atom_over_the_starting_top_Å": [0.62, 0.65], "mean_distance_to_the_nearest_like_added_atom_Å": {"H": 3.4}, "the_surface's_atoms": [{"atoms": "9 Cu, bonded to 1 H of the added atoms", "rise_Å": 0.02, "Bader_charge_e": [-0.02, 0.06], "change_of_Löwdin_charge_e": 0.11, "back_bonds_an_atom": {"before": 8.0, "kept": 8.0}, "kept_back_bonds": {"to": "Cu", "length_Å": [2.499, 2.512], "ICOHP_eV": [-0.91, -0.83], "ICOBI": [0.129, 0.12]}}, {"atoms": "2 Cu, bonded to 2 H of the added atoms", "rise_Å": 0.06, "Bader_charge_e": [-0.02, 0.14], "change_of_Löwdin_charge_e": 0.18, "back_bonds_an_atom": {"before": 8.0, "kept": 8.0}, "kept_back_bonds": {"to": "Cu", "length_Å": [2.499, 2.525], "ICOHP_eV": [-0.91, -0.75], "ICOBI": [0.129, 0.111]}}, {"atoms": "1 Cu, bonded to 3 H of the added atoms", "rise_Å": 0.1, "Bader_charge_e": [-0.02, 0.21], "change_of_Löwdin_charge_e": 0.26, "back_bonds_an_atom": {"before": 8.0, "kept": 8.0}, "kept_back_bonds": {"to": "Cu", "length_Å": [2.5, 2.536], "ICOHP_eV": [-0.91, -0.67], "ICOBI": [0.129, 0.1]}}], "broken_back_bonds_in_the_cell": 0}, "levels_eV": {"work_function_before_and_after": {"r²SCAN+rVV10": [4.59, 4.59], "RPBE": [4.34, 4.35], "rev-vdW-DF2": [4.76, 4.76]}, "its_change": {"r²SCAN+rVV10": 0.0, "RPBE": 0.01, "rev-vdW-DF2": 0.0}}, "other_structures": {"others_that_r²SCAN+rVV10_relaxed_to_within_0.01_to_0.2_eV_a_cell": 4, "some_with_other_sites_or_bonds (which needn't be the next lowest)": [{"r²SCAN+rVV10_energy_above_this_one_eV_a_cell": 0.33, "added_atoms": "4 H bonded to 3 Cu. Broken bonds of the surface's own: 8. New ones: 8."}]}, "structure": {"about": "Relaxed in r²SCAN+rVV10, in Cartesian Å, and without its 32 deepest atoms.", "cell": [[10.07, 0.0, 0.0], [0.0, 10.07, 0.0], [0.0, 0.0, 27.0]], "added": ["H 7.47 10.06 9.73", "H 10.06 7.47 9.73", "H 0.07 0.07 9.72", "H 5.06 5.06 9.70"], "others": ["Cu 8.82 8.82 9.19", "Cu 1.23 8.81 9.15", "Cu 8.82 1.23 9.15", "Cu 3.79 3.79 9.11", "Cu 6.29 3.78 9.11", "Cu 3.78 6.28 9.11", "Cu 1.25 6.31 9.11", "Cu 6.31 1.24 9.11", "Cu 6.28 6.28 9.11", "Cu 8.82 6.31 9.11", "Cu 6.31 8.82 9.11", "Cu 1.25 1.25 9.11", "Cu 3.77 8.81 9.08", "Cu 8.81 3.78 9.08", "Cu 3.78 1.26 9.08", "Cu 1.26 3.78 9.08", "Cu 2.52 2.52 7.38", "Cu 7.55 2.52 7.38", "Cu 2.52 7.55 7.38", "Cu 5.05 2.50 7.37", "Cu 2.50 5.05 7.37", "Cu 7.55 7.55 7.36", "Cu 7.57 5.05 7.36", "Cu 5.05 7.57 7.36", "Cu 2.51 10.06 7.36", "Cu 10.06 2.51 7.36", "Cu 10.07 5.04 7.34", "Cu 5.03 10.07 7.34", "Cu 5.03 5.03 7.30", "Cu 7.57 10.06 7.30", "Cu 10.06 7.57 7.30", "Cu 10.07 10.07 7.29", "Cu 3.77 3.77 5.58", "Cu 6.30 3.77 5.57", "Cu 3.77 6.30 5.57", "Cu 1.27 1.27 5.57", "Cu 3.77 1.26 5.57", "Cu 1.26 3.77 5.57", "Cu 6.29 1.26 5.57", "Cu 1.26 6.29 5.57", "Cu 6.30 6.30 5.56", "Cu 8.81 1.28 5.56", "Cu 1.28 8.81 5.56", "Cu 3.78 8.81 5.56", "Cu 8.81 3.78 5.56", "Cu 6.28 8.81 5.56", "Cu 8.81 6.28 5.56", "Cu 8.80 8.80 5.56"]}, "second_search": {"method": "A random sample of series was searched again, twice as hard and from another seed, with the same DFT. The rest of this record is the first search's.", "lowest_structure_in_r²SCAN+rVV10": "The added atoms lie on the surface, and break none of its back bonds.", "mean_energy_of 1/2 H₂(g) → H(surface), eV": {"r²SCAN+rVV10": -0.27, "RPBE": 0.01, "rev-vdW-DF2": -0.11}, "change_of_the_work_function_eV": {"r²SCAN+rVV10": 0.01, "RPBE": 0.02, "rev-vdW-DF2": 0.01}}, "run_times": ["r²SCAN+rVV10 relaxation of the starting surface in our DFT code, with other functionals' single points (80 atoms): 1,246 s on 16 vCPUs (AMD EPYC).", "r²SCAN+rVV10 relaxations of a gas in our DFT code, with other functionals' single points, 4 runs (1 to 2 atoms): 29 to 164 s each on 8 vCPUs (AMD EPYC).", "relaxations with the treatment undone, on the learned potential PET-MAD-S (1.6): 47 s on 32 vCPUs (AMD EPYC 9755).", "r²SCAN+rVV10 relaxations of the surfaces that products leave behind, in our DFT code, with other functionals' single points, 2 runs (79 to 83 atoms): 640 to 1,956 s each on 32 vCPUs (AMD EPYC).", "basin hopping on the learned potentials PET-MAD-XS and PET-MAD-S (1.6), 4 runs (84 atoms): 683 to 2,150 s each on 16 vCPUs (AMD EPYC).", "r²SCAN+rVV10 relaxations of a coverage's candidates in our DFT code, with other functionals' single points, 3 runs (84 atoms): 846 to 3,575 s each on 32 vCPUs (AMD EPYC, Intel Xeon).", "relaxations with a learned potential, and not DFT (84 atoms): 2 s on one shared H100."]}